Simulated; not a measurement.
{"formula": "YTiAs", "space_group": "P4/nmm", "property": "a calculation that gave no result", "of": {"calculation": "magnetocrystalline anisotropy", "settings": {"functional": "r2SCAN", "self-consistent": false}}, "method": {"name": "magnetocrystalline anisotropy, for the crystal as relaxed in r²SCAN", "program": "dft"}, "caution": "The crystal's structure or ground state is in some doubt; see the notes after the results.", "structure": {"origin_choice": 2, "cell": {"a": 3.956, "c": 7.737}, "sites": [["Y", "2c", 0.25, 0.25, 0.3533], ["Ti", "2a", 0.75, 0.25, 0], ["As", "2c", 0.25, 0.25, 0.7607]], "relaxed_in": "r²SCAN", "starting_structure": "a calculated one from the Alexandria database"}, "ground_state": {"method": "r²SCAN", "program": "dft", "energy_above_hull_meV_per_atom": 75, "magnetic_order": "ferromagnetic", "kind_of_order_is_decided_in_this_method": false}, "notes_on_the_results": {"notes": ["The anisotropy is not settled, since the spins' response to spin–orbit coupling could not be solved.", "The remaining notes are on the crystal's structure and ground state.", "The magnetic order is undecided, since the lowest states are too close to rank with confidence. DFT often gives a metal weak moments that the real one lacks, so this one's may not be real."]}, "run_times": {"this_calculation": ["r²SCAN single point with force-theorem magnetic anisotropy, stopped by an error (6 atoms, 432 k-points, spin-polarised): 20 s on 16 vCPUs (AMD EPYC)."]}}